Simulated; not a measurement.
{"series": "S atoms through openings in monolayer 1H-MoS₂", "what_changes": "the opening", "about": "These values are gathered from the members' own records, and the series may have further members that aren't given here. A pair of members is compared in the methods that have both. The methods disagree on it if two put it in opposite orders, each by more than any stated margin, and it's otherwise too close to tell if one is within that margin. Signs are counted likewise. A percentage is null where the mean size is within the margin. Agreement between methods doesn't show that they're right.", "quantities": [{"quantity": "the barrier for one neutral atom to pass through, from where it lands on the upper face (0 where it falls into the opening; a low one can hide a deep trap, as it leaves out the energy to get away), in eV", "methods_and_checks": ["Plane-wave PAW DFT in VASP 6.6.1, on a neutral, free-standing sheet. r²SCAN+rVV10 (in TaS₂ and NbS₂, rev-vdW-DF2) relaxed the minima and paths, which the learned potential PET-MAD-S 1.6 proposed, and the other functionals are single points at its structures. Energies are static, with no zero-point terms. This kind missed its only measured barrier: r²SCAN+rVV10 gives 4.2 eV for H through flat graphene, four times the 1.0 eV that one lab infers for it (Sun et al., arXiv:1912.09220), perhaps of another process. H's binding to graphene is within 3% of a value inferred from its lifetime on graphite, and Si's bond in graphene's vacancy within 4% of its imaged length. Six of seven observed sites or moments are right. The exception is H on h-BN, which is seen on B in a thin film, and here rests unbonded. Nothing is checked for the chalcogenides, or for a barrier at a defect. The search can miss a lower path or minimum. Two random cases that were searched again, harder and from another seed, gave the same within 1 meV, which is too few to say how often. The cell's size is still untested for atoms. The other functionals are at the main one's lattice constant, so part of their spread is strain. In graphene and h-BN, RPBE gains about 0.8 eV for each Å by which the sheet's bonds lengthen in all, which can be most of a low barrier, and rev-vdW-DF2 a third of that. "], "members": [{"member": "O in place of one S of the upper face", "note": "In r²SCAN+rVV10 the top lies 3.3 eV over the free atom, so a landed atom leaves the sheet more easily than it passes, unless leaving has as high a barrier, which wasn't calculated. The guest is one of the sheet's own elements, so it can fill an empty site, or change places with one of the sheet's atoms. Only its own passage was searched, and such an exchange may be far easier, so no rate is given. At the top of the path the guest has pulled one of the sheet's atoms from its place.", "r²SCAN+rVV10": 5.28, "HSE06+D3(BJ)": 5.26, "rev-vdW-DF2": 5.01, "RPBE+D3(0)": 5.09}, {"member": "no defect", "note": "In r²SCAN+rVV10 the top lies 3.6 eV over the free atom, so a landed atom leaves the sheet more easily than it passes, unless leaving has as high a barrier, which wasn't calculated. The guest is one of the sheet's own elements, so it can fill an empty site, or change places with one of the sheet's atoms. Only its own passage was searched, and such an exchange may be far easier, so no rate is given. At the top of the path the guest has pulled one of the sheet's atoms from its place.", "r²SCAN+rVV10": 5.58, "HSE06+D3(BJ)": 5.62, "rev-vdW-DF2": 5.29, "RPBE+D3(0)": 5.35}, {"member": "one S vacancy in the upper face", "note": "In r²SCAN+rVV10 the top lies 0.8 eV over the free atom, so a landed atom leaves the sheet more easily than it passes, unless leaving has as high a barrier, which wasn't calculated. The guest is one of the sheet's own elements, so it can fill an empty site, or change places with one of the sheet's atoms. Only its own passage was searched, and such an exchange may be far easier, so no rate is given. At the top of the path the guest has pulled one of the sheet's atoms from its place.", "r²SCAN+rVV10": 6.78, "HSE06+D3(BJ)": 6.72, "rev-vdW-DF2": 6.68, "RPBE+D3(0)": 6.51}, {"member": "two S vacancies, one in each face and as close as they can be", "note": "In r²SCAN+rVV10 the top lies 3.3 eV under the free atom, so the barrier and any rate are only those of moving between two bound sites, and not of getting free. In r²SCAN+rVV10 the cell's moment is 0 μB at the upper landing and 2 at the top, so the barrier assumes that the spin changes freely on the way. In r²SCAN+rVV10 the opening holds the atom 3.9 eV more tightly than the perfect sheet's face does, so getting away costs more than passing. The guest is one of the sheet's own elements, so it can fill an empty site, or change places with one of the sheet's atoms. Only its own passage was searched, and such an exchange may be far easier, so no rate is given.", "r²SCAN+rVV10": 2.63, "HSE06+D3(BJ)": 2.39, "rev-vdW-DF2": 2.81, "RPBE+D3(0)": 2.73}], "agreement": {"margin": 0.1, "all methods": {"on_each_member's_sign": {"agree": 4, "disagree": 0}, "on_each_pair's_order": {"agree": 6, "disagree": 0}}, "HSE06+D3(BJ) against r²SCAN+rVV10": {"on_each_member's_sign": {"agree": 4, "disagree": 0}, "on_each_pair's_order": {"agree": 6, "disagree": 0}, "mean_difference": -0.07, "mean_absolute_difference_as_percent_of_the_mean_size": 1.8, "mean_absolute_difference_in_changes_between_members_as_percent_of_their_mean_size": 6.9}, "rev-vdW-DF2 against r²SCAN+rVV10": {"on_each_member's_sign": {"agree": 4, "disagree": 0}, "on_each_pair's_order": {"agree": 6, "disagree": 0}, "mean_difference": -0.12, "mean_absolute_difference_as_percent_of_the_mean_size": 4.1, "mean_absolute_difference_in_changes_between_members_as_percent_of_their_mean_size": 12.4}, "RPBE+D3(0) against r²SCAN+rVV10": {"on_each_member's_sign": {"agree": 4, "disagree": 0}, "on_each_pair's_order": {"agree": 6, "disagree": 0}, "mean_difference": -0.148, "mean_absolute_difference_as_percent_of_the_mean_size": 3.9, "mean_absolute_difference_in_changes_between_members_as_percent_of_their_mean_size": 9.0}}}, {"quantity": "the atom's binding energy in the deepest minimum that was found at the opening with the sheet's atoms in their places, from the free atom (positive where it binds), in eV", "methods_and_checks": ["Plane-wave PAW DFT in VASP 6.6.1, on a neutral, free-standing sheet. r²SCAN+rVV10 (in TaS₂ and NbS₂, rev-vdW-DF2) relaxed the minima and paths, which the learned potential PET-MAD-S 1.6 proposed, and the other functionals are single points at its structures. Energies are static, with no zero-point terms. This kind missed its only measured barrier: r²SCAN+rVV10 gives 4.2 eV for H through flat graphene, four times the 1.0 eV that one lab infers for it (Sun et al., arXiv:1912.09220), perhaps of another process. H's binding to graphene is within 3% of a value inferred from its lifetime on graphite, and Si's bond in graphene's vacancy within 4% of its imaged length. Six of seven observed sites or moments are right. The exception is H on h-BN, which is seen on B in a thin film, and here rests unbonded. Nothing is checked for the chalcogenides, or for a barrier at a defect. The search can miss a lower path or minimum. Two random cases that were searched again, harder and from another seed, gave the same within 1 meV, which is too few to say how often. The cell's size is still untested for atoms. The other functionals are at the main one's lattice constant, so part of their spread is strain. In graphene and h-BN, RPBE gains about 0.8 eV for each Å by which the sheet's bonds lengthen in all, which can be most of a low barrier, and rev-vdW-DF2 a third of that. "], "members": [{"member": "O in place of one S of the upper face", "note": "In r²SCAN+rVV10 a minimum with an atom of the sheet out of its place lies 0.34 eV deeper. At the top of the path the guest has pulled one of the sheet's atoms from its place.", "r²SCAN+rVV10": 1.99, "HSE06+D3(BJ)": 2.06, "rev-vdW-DF2": 2.11, "RPBE+D3(0)": 2.01}, {"member": "no defect", "note": "At the top of the path the guest has pulled one of the sheet's atoms from its place.", "r²SCAN+rVV10": 2.0, "HSE06+D3(BJ)": 2.08, "rev-vdW-DF2": 2.13, "RPBE+D3(0)": 2.04}, {"member": "one S vacancy in the upper face", "note": "At the top of the path the guest has pulled one of the sheet's atoms from its place.", "r²SCAN+rVV10": 6.02, "HSE06+D3(BJ)": 6.46, "rev-vdW-DF2": 6.07, "RPBE+D3(0)": 5.67}, {"member": "two S vacancies, one in each face and as close as they can be", "r²SCAN+rVV10": 5.94, "HSE06+D3(BJ)": 6.41, "rev-vdW-DF2": 5.99, "RPBE+D3(0)": 5.58}], "agreement": {"margin": 0.1, "all methods": {"on_each_member's_sign": {"agree": 4, "disagree": 0}, "on_each_pair's_order": {"agree": 4, "disagree": 0, "too_close_to_tell": 2}}, "HSE06+D3(BJ) against r²SCAN+rVV10": {"on_each_member's_sign": {"agree": 4, "disagree": 0}, "on_each_pair's_order": {"agree": 4, "disagree": 0, "too_close_to_tell": 2}, "mean_difference": 0.265, "mean_absolute_difference_as_percent_of_the_mean_size": 6.6, "mean_absolute_difference_in_changes_between_members_as_percent_of_their_mean_size": 9.7}, "rev-vdW-DF2 against r²SCAN+rVV10": {"on_each_member's_sign": {"agree": 4, "disagree": 0}, "on_each_pair's_order": {"agree": 4, "disagree": 0, "too_close_to_tell": 2}, "mean_difference": 0.0875, "mean_absolute_difference_as_percent_of_the_mean_size": 2.2, "mean_absolute_difference_in_changes_between_members_as_percent_of_their_mean_size": 1.9}, "RPBE+D3(0) against r²SCAN+rVV10": {"on_each_member's_sign": {"agree": 4, "disagree": 0}, "on_each_pair's_order": {"agree": 4, "disagree": 0, "too_close_to_tell": 2}, "mean_difference": -0.163, "mean_absolute_difference_as_percent_of_the_mean_size": 4.8, "mean_absolute_difference_in_changes_between_members_as_percent_of_their_mean_size": 9.8}}}]}